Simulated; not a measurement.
{"formula": "LiAgMnCl4", "space_group": "Imma", "property": "magnetic ordering temperature, exchange couplings and magnons", "method": {"name": "r²SCAN+U (U = 1.7 eV on Mn) fit to collinear orders' energies, with a classical Monte Carlo", "program": "The DFT code and UppASD 6.0.2", "known_error": "On oxides and fluorides with a U it was mostly too low, and came within a quarter of the measured ordering temperature for 7 of 9 in our first test but only 1 of 11 in a second, where it gave 0.1 to 2 times the measured one, and it was far too high for a ferromagnetic iodide."}, "notes": ["The couplings are from the energies of collinear orders, with the relaxed crystal held. 14 runs were made, in cells of up to 28 atoms. The k-meshes have 18 to 27 points.", "The magnons are from linear spin-wave theory without anisotropy.", "The Curie–Weiss temperature is much rougher than an ordering temperature, and can have the wrong sign where couplings compete.", "A coupling's neighbours are the number of such pairs that an atom of its first site has, on average.", "With the same couplings, quantum spins S would have mean-field and Curie–Weiss temperatures (S + 1)/S times as large as these classical ones.", "With a U the couplings and magnons may still be too strong. Classical spins order too low, which can hide that in the temperature.", "The remaining notes are on the crystal's structure and ground state.", "In our tests on five chlorides and bromides, the gap in r²SCAN with a U was up to 1.5 eV too narrow.", "r²SCAN+U can choose the wrong magnetic order, or give one to a crystal that really has none."], "caution": "Some of these results are doubtful; see the notes after them.", "structure": {"cell": {"a": 7.488, "b": 7.722, "c": 10.839}, "sites": [["Li", "4c", 0.25, 0.25, 0.25], ["Ag", "4e", 0, 0.25, 0.6477], ["Mn", "4a", 0, 0, 0], ["Cl", "8h", 0, 0.0288, 0.2306], ["Cl", "8i", 0.23, 0.25, 0.0041]], "relaxed_in": "r²SCAN+U (U = 1.7 eV on Mn)", "starting_structure": "a calculated one from the Alexandria database"}, "values": {"neel_temperature_K": 3.5, "mean_field_temperature_K": 6.1, "curie_weiss_temperature_K": -0.36, "model_keeps_the_order": true, "magnon_bandwidth_meV": 1.3, "fastest_magnon_speed_km_per_s": 0.28, "slowest_magnon_speed_km_per_s": 0.06, "mean_spins_with_what_they_induce_μB": {"Mn": 5.0}, "chief_couplings": [{"pair": "Mn–Mn", "distance_Å": 3.86, "neighbours": 2, "spins": "parallel", "J_meV": 0.6}, {"pair": "Mn–Mn", "distance_Å": 7.49, "neighbours": 2, "spins": "parallel", "J_meV": -0.1}, {"pair": "Mn–Mn", "distance_Å": 7.64, "neighbours": 4, "spins": "opposed", "J_meV": -0.11}, {"pair": "Mn–Mn", "distance_Å": 7.64, "neighbours": 4, "spins": "opposed", "J_meV": -0.1}, {"pair": "Mn–Mn", "distance_Å": 7.72, "neighbours": 2, "spins": "parallel", "J_meV": -0.14}]}, "ground_state": {"method": "r²SCAN+U", "program": "dft", "energy_above_hull_meV_per_atom": 10, "magnetic_order": "antiferromagnetic"}, "notes_on_the_results": {"notes": ["They are fitted to E = −Σ J e·e over pairs of unit vectors, so a positive J favours parallel spins. There are 6 couplings, out to 7.7 Å, which take in those of longer bonds. Of the couplings, 1 is too small to tell from none, and taken as none. The fit misses the energies by 0.05 meV per spin, where those energies span 2.0 meV per spin. So large a misfit could hide weak couplings that matter, so the results are rough.", "All of one atom's couplings add up to: Mn +1.58 meV. In such a sum each counts as positive where it favours this order. In the model, parallel spins lie 0.84 meV per spin above this order, with the structure held.", "In the model this order is stable against every small turn, so no spiral, canting or other order lies lower."]}, "run_times": {"this_property": ["r²SCAN+U single point, 12 runs (28 atoms, spin-polarised): from 12 s to 27 s (both of those: 18 k-points) on 16 vCPUs (Intel Xeon), summing to 4.0 min.", "r²SCAN+U single point, 2 runs (14 atoms, 3×3×3 k-mesh, spin-polarised): 15 to 16 s each on 4 vCPUs (Intel Xeon).", "UppASD, classical Heisenberg Monte Carlo temperature scan with the model's ground state and spin waves (4 spins and 28 couplings per cell, supercells of some thousands of spins): 21 s on 16 vCPUs (AMD EPYC).", "Together these used 72 vCPU-minutes."]}}